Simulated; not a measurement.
{"material": "amorphous Hf₀.₈B₀.₂O₁.₃₈N₀.₃₅ on GaN", "family": "amorphous insulators on GaN and silicon carbide", "design": {"channel": "GaN", "host": "Hf", "guest": "B", "share": 0.2, "nitrogen": 0.2}, "what": "one cell of amorphous Hf₀.₈B₀.₂O₁.₃₈N₀.₃₅", "formula": "Hf32B8N14O55", "method": "Quenched from the melt with the learned potential PET-MAD, which also gave the vibrations, and relaxed with its cell in r²SCAN (our DFT code). The gap with vibrations is from one snapshot, so its difference from the gap at rest is noisy. A gap is at Γ. It passes over one filled level for every 20 anions, and up to as many empty ones that are spread over fewer than ten atoms. The optical permittivity is from r²SCAN in VASP.", "check_against_measurements": {"summary": "Barriers for holes were compared with 18 photoemission values from three groups, mostly of simple oxides on GaN. A change of insulator within one group's values was 0.63 eV off, against 1.03 eV for predicting no change, but among the metal oxides alone it was hardly better than predicting no change. Barriers for electrons failed the same check (1.6 eV off, no better than no change), and oxynitrides, the interface's own dipole and the other properties are unchecked.", "properties": {"barrier for holes": {"bar": "missed, with an error in a change of 0.63 eV, where 0.5 was allowed and predicting no change gives 1.03", "least_change_taken_as_resolved": "0.65 eV"}}, "failed": {"barrier for electrons": "an error in a change of 1.63 eV, against a bar of 0.50 and 1.60 for predicting no change"}}, "known_limit": "Against 12 measured cases on GaN and SiC, ten of this method's conduction edges were within about 0.8 eV, as often high as low. MgO's was about 3 eV too low, and that of an oxide of Al and Ti 1.5 eV too high. So a change in the barrier for electrons between insulators was no better than predicting none.", "caveats": ["By our own rule, a cell is partly crystallised if its cations' strongest Bragg peak is over half a perfect crystal's. Glassy ones have 0.15 to 0.4 of it, and some lie between.", "The hybrid's gaps of these glasses can miss those of real films by about 2 eV either way. Silica's is 9.9 eV against a measured 8.9 (Afanas'ev and Stesmans, 2000), and MgO's barriers on GaN are 2.3 eV for holes and 0.1 for electrons, against a measured 1.2 and 2.8 (Supardan and colleagues, 2019)."], "quench_ps": 13.8, "partly_crystallised": false, "density_g_cm3": 8.226, "optical_permittivity_zz": 4.358, "gap_ev": {"r2scan": 3.495, "hse06": 4.361, "dielectric_dependent_pbe0": 4.946, "dielectric_dependent_pbe0_with_vibrations": 4.745}, "cations": {"B": {"anions_around": 3.0, "median_bond_angstrom": 1.433}, "Hf": {"anions_around": 6.094, "median_bond_angstrom": 2.121}}, "largest_force_left_ev_angstrom": 0.031, "structure_from_learned_potential": {"lattice_angstrom": [[11.179, 0.0, 0.0], [0.0, 11.179, 0.0], [0.0, 0.0, 11.179]], "sites_fractional": [["Hf", 0.8479, 0.4588, 0.749], ["O", 0.3074, 0.9703, 0.8395], ["N", 0.4859, 0.5332, 0.6424], ["Hf", 0.0779, 0.2959, 0.2364], ["Hf", 0.6926, 0.6411, 0.4784], ["Hf", 0.3905, 0.6957, 0.6202], ["O", 0.1477, 0.1316, 0.2067], ["Hf", 0.2835, 0.8732, 0.1091], ["Hf", 0.4968, 0.5747, 0.2259], ["O", 0.5245, 0.1425, 0.2302], ["B", 0.9818, 0.3725, 0.5017], ["N", 0.3557, 0.366, 0.5338], ["O", 0.4951, 0.0939, 0.9116], ["Hf", 0.8882, 0.6745, 0.979], ["Hf", 0.336, 0.9972, 0.5171], ["Hf", 0.9766, 0.1753, 0.827], ["Hf", 0.6255, 0.0473, 0.5682], ["O", 0.7141, 0.1748, 0.4667], ["Hf", 0.0753, 0.6353, 0.588], ["O", 0.8509, 0.9541, 0.1172], ["O", 0.0101, 0.5627, 0.7435], ["O", 0.0446, 0.2019, 0.6627], ["O", 0.8785, 0.3731, 0.5705], ["Hf", 0.1498, 0.6253, 0.8479], ["O", 0.1286, 0.4746, 0.2415], ["O", 0.6486, 0.4748, 0.4336], ["B", 0.9644, 0.1679, 0.3982], ["O", 0.7756, 0.9721, 0.3502], ["O", 0.6481, 0.8179, 0.7893], ["N", 0.3355, 0.8101, 0.4826], ["N", 0.7674, 0.5731, 0.8801], ["O", 0.4589, 0.9799, 0.6496], ["O", 0.8164, 0.7521, 0.4008], ["O", 0.5897, 0.6458, 0.0722], ["Hf", 0.3329, 0.1456, 0.253], ["O", 0.5312, 0.9761, 0.4349], ["O", 0.3557, 0.0458, 0.0908], ["N", 0.5259, 0.2268, 0.595], ["O", 0.1259, 0.9333, 0.0589], ["Hf", 0.8993, 0.9138, 0.4753], ["O", 0.3817, 0.5471, 0.3574], ["O", 0.7739, 0.9391, 0.6057], ["N", 0.6936, 0.3517, 0.7285], ["Hf", 0.1887, 0.5944, 0.1208], ["Hf", 0.1695, 0.8077, 0.3803], ["O", 0.3093, 0.2678, 0.0552], ["N", 0.9853, 0.0806, 0.4876], ["Hf", 0.4987, 0.9286, 0.8183], ["O", 0.4606, 0.8685, 0.9957], ["B", 0.4184, 0.2521, 0.5261], ["O", 0.5581, 0.3383, 0.9487], ["O", 0.7956, 0.3919, 0.0694], ["B", 0.0675, 0.1081, 0.5856], ["O", 0.2599, 0.727, 0.9862], ["O", 0.4258, 0.7521, 0.7866], ["Hf", 0.7958, 0.9383, 0.8055], ["N", 0.3043, 0.9581, 0.3061], ["O", 0.5933, 0.9097, 0.2072], ["O", 0.0179, 0.8971, 0.3143], ["O", 0.2559, 0.3057, 0.3051], ["N", 0.0529, 0.6018, 0.0008], ["O", 0.7574, 0.3046, 0.2677], ["Hf", 0.6312, 0.6414, 0.7421], ["O", 0.963, 0.0008, 0.748], ["O", 0.5688, 0.7324, 0.571], ["O", 0.375, 0.2645, 0.8199], ["O", 0.6286, 0.447, 0.1763], ["O", 0.2363, 0.6049, 0.6495], ["Hf", 0.6883, 0.3417, 0.5455], ["Hf", 0.5622, 0.2364, 0.7854], ["Hf", 0.5486, 0.0275, 0.0783], ["Hf", 0.3076, 0.136, 0.9278], ["N", 0.3736, 0.5318, 0.0911], ["O", 0.649, 0.0698, 0.7527], ["B", 0.7825, 0.0276, 0.0298], ["Hf", 0.2376, 0.4593, 0.4041], ["O", 0.6898, 0.9542, 0.9708], ["B", 0.4211, 0.4481, 0.5961], ["O", 0.714, 0.1168, 0.0994], ["Hf", 0.0153, 0.0031, 0.1772], ["O", 0.9235, 0.138, 0.2808], ["O", 0.986, 0.2994, 0.0853], ["O", 0.1318, 0.1174, 0.8839], ["B", 0.9023, 0.3418, 0.0094], ["Hf", 0.4391, 0.6845, 0.9769], ["O", 0.856, 0.0752, 0.9325], ["Hf", 0.7481, 0.8186, 0.242], ["O", 0.5172, 0.5544, 0.8755], ["N", 0.0006, 0.292, 0.4041], ["O", 0.8254, 0.7026, 0.1385], ["O", 0.1629, 0.6342, 0.423], ["O", 0.3727, 0.164, 0.4466], ["O", 0.0374, 0.8013, 0.5222], ["O", 0.2608, 0.4954, 0.8742], ["Hf", 0.3805, 0.3985, 0.9572], ["O", 0.8934, 0.8136, 0.8789], ["O", 0.1777, 0.7473, 0.2109], ["O", 0.0676, 0.4606, 0.5178], ["Hf", 0.648, 0.4918, 0.989], ["Hf", 0.1408, 0.9524, 0.7655], ["B", 0.7304, 0.3776, 0.1796], ["N", 0.9119, 0.3388, 0.8835], ["N", 0.1757, 0.0296, 0.6013], ["O", 0.4073, 0.7467, 0.1903], ["Hf", 0.7107, 0.1332, 0.2845], ["O", 0.1299, 0.7791, 0.7498], ["N", 0.7677, 0.5928, 0.6338], ["O", 0.601, 0.7076, 0.3183], ["Hf", 0.4641, 0.8411, 0.3384]]}, "structure_after_r2scan": {"lattice_angstrom": [[10.954, -0.071, 0.081], [-0.071, 11.25, -0.142], [0.081, -0.142, 11.265]], "sites_fractional": [["Hf", 0.8536, 0.4571, 0.7503], ["O", 0.3052, 0.964, 0.841], ["N", 0.4903, 0.5333, 0.6458], ["Hf", 0.0849, 0.2981, 0.2334], ["Hf", 0.6938, 0.6387, 0.4792], ["Hf", 0.3879, 0.697, 0.621], ["O", 0.1489, 0.1306, 0.2145], ["Hf", 0.2836, 0.8772, 0.1112], ["Hf", 0.4937, 0.5749, 0.2208], ["O", 0.5243, 0.1434, 0.2372], ["B", 0.9789, 0.3738, 0.4979], ["N", 0.3608, 0.3651, 0.5327], ["O", 0.4952, 0.0925, 0.916], ["Hf", 0.8881, 0.6805, 0.9784], ["Hf", 0.3413, 0.994, 0.5308], ["Hf", 0.9776, 0.1752, 0.8281], ["Hf", 0.6313, 0.0486, 0.5676], ["O", 0.713, 0.1815, 0.467], ["Hf", 0.0821, 0.6407, 0.5836], ["O", 0.847, 0.9567, 0.1195], ["O", 0.017, 0.5675, 0.7385], ["O", 0.0463, 0.2034, 0.666], ["O", 0.8748, 0.3694, 0.5694], ["Hf", 0.1496, 0.6278, 0.8531], ["O", 0.1323, 0.4734, 0.2434], ["O", 0.6516, 0.4732, 0.4312], ["B", 0.9685, 0.1686, 0.4014], ["O", 0.7696, 0.9736, 0.3604], ["O", 0.6527, 0.8151, 0.7919], ["N", 0.3314, 0.8113, 0.486], ["N", 0.7705, 0.5743, 0.8785], ["O", 0.4639, 0.9756, 0.6577], ["O", 0.8162, 0.754, 0.4021], ["O", 0.5918, 0.6446, 0.0702], ["Hf", 0.3329, 0.141, 0.27], ["O", 0.5267, 0.9763, 0.4411], ["O", 0.3535, 0.0569, 0.0958], ["N", 0.5237, 0.2222, 0.6011], ["O", 0.1255, 0.9352, 0.0594], ["Hf", 0.8994, 0.9156, 0.4785], ["O", 0.38, 0.5547, 0.3552], ["O", 0.7721, 0.936, 0.6088], ["N", 0.6935, 0.3533, 0.7331], ["Hf", 0.184, 0.5971, 0.1274], ["Hf", 0.1642, 0.8106, 0.3783], ["O", 0.2748, 0.2815, 0.0344], ["N", 0.9921, 0.0823, 0.4876], ["Hf", 0.5002, 0.9255, 0.8239], ["O", 0.4569, 0.8712, 0.0005], ["B", 0.4166, 0.2498, 0.5319], ["O", 0.548, 0.3386, 0.9496], ["O", 0.7972, 0.3941, 0.0682], ["B", 0.0705, 0.1084, 0.5896], ["O", 0.2563, 0.726, 0.9875], ["O", 0.4301, 0.747, 0.7907], ["Hf", 0.7987, 0.936, 0.8062], ["N", 0.3035, 0.9512, 0.3028], ["O", 0.5913, 0.9125, 0.2095], ["O", 0.0109, 0.8973, 0.3135], ["O", 0.2636, 0.3078, 0.3074], ["N", 0.0493, 0.5981, 0.0028], ["O", 0.7556, 0.3067, 0.2622], ["Hf", 0.6307, 0.6386, 0.7435], ["O", 0.9626, 0.0005, 0.7413], ["O", 0.5668, 0.7301, 0.5717], ["O", 0.3724, 0.2561, 0.8173], ["O", 0.6246, 0.4465, 0.173], ["O", 0.2523, 0.5787, 0.5898], ["Hf", 0.683, 0.3484, 0.5494], ["Hf", 0.5635, 0.233, 0.7881], ["Hf", 0.547, 0.0303, 0.0829], ["Hf", 0.3041, 0.1348, 0.9313], ["N", 0.3669, 0.5327, 0.0841], ["O", 0.6573, 0.072, 0.7538], ["B", 0.7826, 0.028, 0.0311], ["Hf", 0.2381, 0.4652, 0.4136], ["O", 0.689, 0.9534, 0.9705], ["B", 0.4208, 0.4503, 0.5987], ["O", 0.7147, 0.1187, 0.1001], ["Hf", 0.0139, 0.0035, 0.1805], ["O", 0.92, 0.1354, 0.2866], ["O", 0.9855, 0.2934, 0.0853], ["O", 0.1299, 0.1073, 0.8799], ["B", 0.9058, 0.3418, 0.01], ["Hf", 0.4392, 0.6848, 0.9783], ["O", 0.8611, 0.0719, 0.9353], ["Hf", 0.7469, 0.8201, 0.2476], ["O", 0.5174, 0.5523, 0.8767], ["N", 0.005, 0.2918, 0.4031], ["O", 0.8284, 0.7097, 0.1388], ["O", 0.1461, 0.6405, 0.4082], ["O", 0.3643, 0.1591, 0.4563], ["O", 0.0357, 0.8066, 0.5277], ["O", 0.2663, 0.5049, 0.8485], ["Hf", 0.3686, 0.4008, 0.9441], ["O", 0.9116, 0.814, 0.8727], ["O", 0.1712, 0.7543, 0.2071], ["O", 0.0591, 0.4675, 0.5133], ["Hf", 0.6476, 0.4892, 0.9861], ["Hf", 0.1382, 0.9423, 0.7655], ["B", 0.7284, 0.3781, 0.1762], ["N", 0.9171, 0.3415, 0.8844], ["N", 0.1755, 0.0273, 0.6114], ["O", 0.4058, 0.7451, 0.1872], ["Hf", 0.7168, 0.1355, 0.2873], ["O", 0.1675, 0.7626, 0.7264], ["N", 0.7683, 0.5891, 0.6322], ["O", 0.5998, 0.7077, 0.3178], ["Hf", 0.4615, 0.8405, 0.3383]]}, "run_times": ["r²SCAN and HSE06 on the channel's crystal in our DFT code (4 atoms): 11 s on 16 vCPUs (Intel Xeon).", "melt, quench and vibrations of the glass with PET-MAD, 6 runs (109 atoms): 2,506 to 2,654 s each on 4 vCPUs (AMD EPYC).", "r²SCAN relaxation of the glass in our DFT code, 6 runs (109 atoms): 386 to 775 s each on 16 vCPUs (Intel Xeon).", "levels of the glass in our DFT code, once with HSE06 and twice with dielectric-dependent PBE0, 6 runs (109 atoms): 674 to 2,979 s each on 16 vCPUs (Intel Xeon).", "melt and quench of the insulator on the channel with PET-MAD, 10 runs (288 atoms): 942 to 2,971 s each on 16 vCPUs (AMD EPYC, Intel Xeon).", "r²SCAN relaxation of the stack in our DFT code, 10 runs (378 atoms): 438 to 1,867 s each on 16 vCPUs (AMD EPYC, Intel Xeon)."]}